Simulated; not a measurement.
{"formula": "In2Mo3O12", "space_group": "Pbcn", "property": "point defect", "of": {"defect": "O vacancy", "site_is_one_of": [["O", "8d", 0.028, 0.3271, 0.4162], ["O", "8d", 0.0564, 0.1285, 0.8763], ["O", "8d", 0.0926, 0.0811, 0.1754], ["O", "8d", 0.141, 0.4198, 0.9033], ["O", "8d", 0.1755, 0.3666, 0.206], ["O", "8d", 0.2363, 0.3264, 0.4879]]}, "method": {"name": "r²SCAN supercell at one k-point, searched from several starting structures in PBEsol, corrected for its size, and set against HSE06's band edges", "program": "VASP 6.6.1, with our DFT code for the band edges and the permittivity, and pydefect 0.10.1 for the correction", "known_error": "Seven anion vacancies' levels were 0.6 eV from measured ones on average; formation energies were 0.5 eV off for Schottky and Frenkel pairs, nearly all in halides, and a like calculation of neutral oxygen vacancies was 0.8 eV off."}, "notes": ["The remaining notes are on the crystal's structure and ground state.", "In a wide-gap oxide of Ti, V, Nb, Ta, Mo or W, the gap in r²SCAN is typically 0 to 15% below the measured edge of absorption, by our tests."], "caution": "Some of these results are doubtful; see the notes after them.", "structure": {"cell": {"a": 13.344, "b": 9.674, "c": 9.767}, "sites": [["In", "8d", 0.1193, 0.2492, 0.0373], ["Mo", "4c", 0, 0.9751, 0.25], ["Mo", "8d", 0.1456, 0.3998, 0.3789], ["O", "8d", 0.028, 0.3271, 0.4162], ["O", "8d", 0.0564, 0.1285, 0.8763], ["O", "8d", 0.0926, 0.0811, 0.1754], ["O", "8d", 0.141, 0.4198, 0.9033], ["O", "8d", 0.1755, 0.3666, 0.206], ["O", "8d", 0.2363, 0.3264, 0.4879]], "relaxed_in": "r²SCAN", "starting_structure": "a calculated one from the Materials Cloud three-dimensional crystals database, as copied in the data set Massive Atomic Diversity"}, "values": {"stable_charges": null, "transition_levels": null, "formation_energy_with_fermi_level_at_valence_band_top_eV": null, "formation_energy_with_fermi_level_in_mid_gap_eV": null}, "ground_state": {"method": "r²SCAN", "program": "our DFT code", "energy_above_hull_meV_per_atom": 0, "magnetic_order": "none"}, "notes_on_the_results": {"notes": ["Charges from +2 to −2 were calculated, in a supercell of 68 atoms whose images lie 9.7 Å apart. There, at one mean-value k-point, away from Γ, VASP relaxed 14 defect structures with PBEsol, and then, with r²SCAN, the best at each charge that the defect held. A relaxation stops, often at its first step in the second functional, once it is predicted to gain under 4 meV more in the first or 8 meV in the second, and that gain is counted. One that runs out of steps may have up to 50 meV left. The size correction (after Kumagai and Oba) uses a static permittivity of 5.9 to 6.7 by axis. Of the six sites that O has, only three were calculated.", "The band edges are HSE06's, by our DFT code, 5.5 eV apart. Aligned by the mean electrostatic potential, HSE06's valence-band top lies 0.73 eV below r²SCAN's, and its conduction-band bottom 0.34 eV above r²SCAN's, whose gap is 4.43 eV with the supercell's settings. Unless it is said below, a deep level stays put while those edges move, so its depth changes by that edge's shift.", "The defect's levels aren't settled, since at a charge of +2 the whole cell rearranged. Started from the same rearrangement, the perfect supercell gains nothing that matters in PBEsol, so the rearrangement is the defect's own, and reaches too far for this cell.", "The study goes on without counting those runs of the defect, so none of the numbers below is settled. That leaves no calculated state at a charge of +2, though one there may be stable. It may lie far lower, so any formation energy below may be far too high, and any charge beyond those that were calculated is a guess. As the Fermi level rises through the gap, the defect's charge goes from +1 to 0, then −1. (+1/0) lies 2.80 eV above the valence-band top and 2.70 eV below the conduction-band bottom. (0/−1) lies 4.72 eV above the valence-band top and 0.77 eV below the conduction-band bottom.", "At a charge of +1, with one unpaired electron and 87% of the atoms' spin on one Mo, its nearest Mo (at first 1.76 Å away) moves about 0.2 Å inwards, and its nearest In (at first 2.12 Å away) moves about 0.15 Å outwards. At a charge of 0, its nearest Mo (at first 1.76 Å away) moves about 0.35 Å inwards, and its nearest In (at first 2.12 Å away) moves about 0.4 Å inwards. At a charge of −1, with one unpaired electron and 78% of the atoms' spin on one Mo, its nearest Mo (at first 1.76 Å away) moves about 0.25 Å inwards, and its nearest In (at first 2.12 Å away) moves about 0.65 Å inwards.", "Formation energy, not settled: 2.29 eV with the Fermi level in mid-gap (−0.46 eV at the valence-band top and 1.56 eV at the conduction-band bottom), under the conditions of growth that favour the defect most, with a chemical potential, counted from the element at 0 K, of −2.16 eV for O, in equilibrium with solid In₂O₃ from the Materials Project and solid MoO₂ from the Materials Project. Under the conditions that favour it least, it costs 1.06 eV more. Where the energy is below zero, the defect would form until it had moved the Fermi level.", "At a charge of 0 the defect can capture a hole from the valence-band top, which frees 2.80 eV. Its luminescence isn't settled, since its levels aren't, so these numbers are only for information. The atoms then move, by 9.7 amu^½ Å in mass-weighted distance, and give 1.51 eV to phonons, so the emission peaks at 1.29 eV. Of that relaxation, 0.33 eV is the correction for the cell's size, mostly for the ions' polarisation beyond it. The motion and its forces are only those within the cell. By the forces that set off that motion, the phonons' mean energy is 43 meV, and so the Huang–Rhys factor is 35. That makes the band 0.60 eV wide at half its height in the cold, and 0.73 eV at 300 K. The two states' parabolas cross 0.27 eV up, which is the classical barrier to capture without light. Any error in HSE06's gap passes into these energies.", "At a charge of +2 at least one starting structure didn't settle, or rearranged the whole cell, and is left out. It didn't settle on every site, so a lower one may have been missed.", "These further numbers aren't settled. A state at a charge of +2 isn't counted, since the whole cell rearranged. If it is counted, then by r²SCAN's own states, at +2, +1, 0, −1 and −2, (+2/0) lies 2.20 eV below the conduction-band bottom. The formation energy in mid-gap is then 1.25 eV, under the conditions of growth that favour the defect most."]}, "run_times": {"this_property": ["Our DFT code, r²SCAN single point (68 atoms, 8 k-points): 14 s on 16 vCPUs (AMD EPYC).", "Our DFT code, HSE06 single point with band energies (68 atoms, 4 k-points, bands at 1 k-point): 4.7 min on 32 vCPUs (AMD EPYC).", "Our DFT code, r²SCAN single point with band energies (68 atoms, 3×3×3 k-mesh, bands at 4 k-points): 23 s on 16 vCPUs (AMD EPYC).", "Our DFT code, r²SCAN DFPT Γ-point phonons, permittivity and Born charges with their ground state (68 atoms, 8 k-points, further k-points of its own for the field's response): 5.7 min on 16 vCPUs (AMD EPYC).", "pydefect, finite-size charge corrections, 16 runs: 2 to 3 s each on 4 vCPUs (AMD EPYC), summing to 33 s.", "Its runs, timed or not, include those on the perfect crystal, and any on an element, but not those behind its hull of competing phases."]}}